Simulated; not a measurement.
{"formula": "Al3CrO6", "space_group": "Pc", "property": "lattice thermal conductivity", "of": {"temperature_K": 600}, "method": {"name": "the phonons' Boltzmann equation with three-phonon, four-phonon and isotope scattering but none by spins, and wave-like tunnelling between branches, on forces from r²SCAN+U", "program": "The DFT code, phono3py 4.13 and FourPhonon 1.3, with our own scripts for the force constants", "known_error": "In our test of r²SCAN near 300 K on 44 crystals that are bonded in three dimensions, it lay typically 13% above single crystals' measured values and 50% above polycrystals', and one in ten was off by a factor of 2. None of those was a metal or a magnet, or held hydrogen."}, "notes": ["The conductivity is a mean over directions, for the perfect lattice as it is at 0 K, whether or not that survives to this temperature.", "The force constants were fitted to the forces in 70 randomly displaced supercells, with Born charges found by perturbation theory with PBEsol+U, on the crystal as relaxed in that, with a U of 2.8 eV on Cr.", "The forces are those of the antiferromagnetic state that was calculated, at 0 K. Heat that the spins carry is left out, and so is their scattering of phonons. That scattering would lower the lattice's part, above all where the spins are disordered. In our test at 300 K, MnF₂, MnO and MnTe, and NiO and Fe₂O₃ with a U, came out at 0.7 to 1.4 times their measured conductivities, but Cr₂O₃ at 3.4 times.", "The strongest bonds set the cubic forces' share, which says little of a loosely held atom.", "The carriers' medians are weighted by the heat that each mode carries, and that of the free path needn't be the product of the other two. These medians follow whichever modes still carry the heat, so more scattering can raise them.", "Branches are counted from the lowest at each wavevector.", "The phonons' mesh has 315 wavevectors, and a listed mode's share of the heat is that of all its equivalent wavevectors together. The modes nearest Γ also stand for the longer waves that the mesh misses, so their shares, and those of the lowest frequencies, depend on the mesh.", "Tunnelling between branches is in the conductivity, and is left out of the shares of the heat and of the medians.", "The crystal is taken as perfectly ordered, and any mixing of its elements on one kind of site, as in a solid solution, would usually lower the conductivity, and greatly if their masses differ widely.", "An element's sites are numbered in the order in which the structure lists them.", "The heat capacity and the diffusivity too are the vibrations' alone.", "Wavevectors q are in the reciprocal axes of the conventional cell.", "The remaining notes are on the crystal's structure and ground state.", "In our tests on oxides, the gap in r²SCAN with a U missed measured ones by 0.5 eV on average, and was about as often too wide as too narrow.", "r²SCAN+U can choose the wrong magnetic order, or give one to a crystal that really has none."], "values": {"conductivity_W_per_m_K": 11, "conductivity_by_axis_W_per_m_K": {"a": 12, "b": 11, "c": 11}, "isotopically_pure_conductivity_W_per_m_K": 11, "conductivity_in_100_nm_grains_W_per_m_K": 8.2, "conductivity_by_axis_within_one_100_nm_grain_W_per_m_K": {"a": 8.4, "b": 8.2, "c": 8.2}, "frequency_below_which_heat_is_carried_in_100_nm_grains_cm-1": {"50%": 161, "90%": 374}, "percent_of_heat_by_the_lowest_three_branches_in_100_nm_grains": 68, "lattice_thermal_diffusivity_mm2_per_s": 2.7, "isochoric_heat_capacity_MJ_per_m3_K": 4.17, "heat_carriers": {"median_free_path_nm": 30, "median_speed_km_per_s": 5.6, "median_lifetime_ps": 3.9, "percent_of_heat_capacity_that_carries_half_the_heat": 0.59}, "frequency_below_which_heat_is_carried_cm-1": {"50%": 125, "90%": 302}, "percent_of_heat_by_frequency_cm-1": {"0 to 100": 36, "100 to 150": 24, "150 to 200": 17, "200 to 250": 9, "250 to 300": 4, "300 to 350": 2, "350 to 400": 2, "400 to 450": 2, "over 450": 4}, "percent_of_heat_by_branch": {"1": 18, "2": 37, "3": 22, "4": 5, "5": 4, "6": 1, "7 to 60": 13}, "modes_that_carry_the_most_heat": [{"branch": 2, "at": "q = (1/7, 0, 0)", "equivalent_wavevectors": 2, "frequency_cm-1": 56, "speed_km_per_s": 6.1, "lifetime_ps": 52, "percent_of_heat": 5.5}, {"branch": 2, "at": "q = (0, 0, 1/5)", "equivalent_wavevectors": 2, "frequency_cm-1": 58, "speed_km_per_s": 6.0, "lifetime_ps": 34, "percent_of_heat": 3.6}, {"branch": 3, "at": "q = (0, 1/9, 0)", "equivalent_wavevectors": 2, "frequency_cm-1": 80, "speed_km_per_s": 10, "lifetime_ps": 15, "percent_of_heat": 3.5}, {"branch": 1, "at": "q = (1/7, 1/9, 0)", "equivalent_wavevectors": 4, "frequency_cm-1": 72, "speed_km_per_s": 5.9, "lifetime_ps": 18, "percent_of_heat": 2.8}, {"branch": 2, "at": "q = (1/7, 1/9, 0)", "equivalent_wavevectors": 4, "frequency_cm-1": 73, "speed_km_per_s": 6.0, "lifetime_ps": 16, "percent_of_heat": 2.6}, {"branch": 3, "at": "q = (1/7, 0, 0)", "equivalent_wavevectors": 2, "frequency_cm-1": 94, "speed_km_per_s": 9.9, "lifetime_ps": 8.3, "percent_of_heat": 2.3}, {"branch": 2, "at": "q = (1/7, 1/9, −1/5)", "equivalent_wavevectors": 4, "frequency_cm-1": 90, "speed_km_per_s": 6.0, "lifetime_ps": 14, "percent_of_heat": 2.1}, {"branch": 1, "at": "q = (0, 0, 1/5)", "equivalent_wavevectors": 2, "frequency_cm-1": 57, "speed_km_per_s": 6.0, "lifetime_ps": 19, "percent_of_heat": 2.1}], "heat_capacity_weighted_anharmonic_linewidth_percent_of_frequency": 1.8, "cubic_forces_at_classical_thermal_displacements_percent_of_harmonic": 15, "four_phonon_percent_of_heat_carrying_phonons_scattering": 5, "tunnelling_percent_of_conductivity": 10}, "structure": {"cell": {"a": 5.186, "b": 4.821, "c": 7.096, "beta": 95.73}, "sites": [["Al", "2a", 0, 0.0016, 0], ["Al", "2a", 0.09, 0.4976, 0.7058], ["Al", "2a", 0.4932, 0.4983, 0.5025], ["Cr", "2a", 0.595, 0.0019, 0.2031], ["O", "2a", 0.141, 0.3429, 0.9496], ["O", "2a", 0.2842, 0.1994, 0.5972], ["O", "2a", 0.442, 0.3623, 0.2573], ["O", "2a", 0.6478, 0.1643, 0.9551], ["O", "2a", 0.7945, 0.3099, 0.599], ["O", "2a", 0.9555, 0.154, 0.2581]], "relaxed_in": "r²SCAN+U (U = 1 eV on Cr)", "starting_structure": "a calculated one from the Materials Project"}, "ground_state": {"method": "r²SCAN+U", "program": "dft", "energy_above_hull_meV_per_atom": 17, "magnetic_order": "antiferromagnetic"}, "notes_on_the_results": {"notes": ["The conductivity would be 5% higher without four-phonon scattering, and unchanged in the relaxation-time approximation.", "Our own correction for the longest sound waves, which phono3py's mesh samples poorly, gives 15% of the conductivity.", "The grains' walls are taken to scatter every phonon. The conductivity in grains includes 1.2 W/(m K) of tunnelling, which was calculated again with the walls' scattering added to the modes' widths. The values by axis within one grain include tunnelling.", "Tunnelling isn't calculated again for the mean values without four-phonon scattering and with one isotope of each element, but is held at 1.2 W/(m K).", "By the fitted force constants, the lowest optical mode at Γ is 204 cm⁻¹, with 37% of its kinetic energy on Al (14% on Al1 and 13% on Al2), 33% on O and 30% on Cr; and the lowest mode of the waves that double the cell, at q = (0, 0, 1/2), is 137 cm⁻¹, moving the atoms mostly along a, with 39% of its kinetic energy on O, 34% on Al (12% on Al3 and 11% on Al1) and 28% on Cr. A mode can be low because its atoms are heavy, so these shares needn't show which atom is held most loosely.", "A separate calculation of its harmonic spectrum, by frozen waves, found no imaginary mode at its own wavevectors."]}, "run_times": {"this_property": ["Drawing of randomly displaced supercells: 8 s on 4 vCPUs (AMD EPYC).", "r²SCAN+U single point, 74 runs (spin-polarised): from 19 s (120 atoms, 4 k-points) to 1.8 min (200 atoms, 2×2×2 k-mesh) on 16 vCPUs (AMD EPYC), summing to 51 min.", "PBEsol+U single point, 2 runs (40 atoms, spin-polarised): 11 s (32 k-points) and 23 s (120 k-points) on 16 vCPUs (AMD EPYC).", "PBEsol+U relaxation (40 atoms, 32 k-points, spin-polarised, 5 steps): 20 s on 16 vCPUs (AMD EPYC).", "PBEsol+U single point with band energies, 2 runs (40 atoms, 120 k-points, spin-polarised): 32 s (bands at 14 k-points) and 52 s (bands at 62 k-points) on 16 vCPUs (AMD EPYC).", "PBEsol+U DFPT permittivity and Born charges with their ground state (40 atoms, 32 k-points, further k-points of its own for the field's response, spin-polarised): 48 s on 16 vCPUs (AMD EPYC).", "phono3py and FourPhonon, phonon Boltzmann transport with three-phonon scattering and randomly sampled four-phonon processes, after a fit of force constants to given forces (20 atoms, 315 three-phonon q-points): 17 min on 16 vCPUs (AMD EPYC).", "Together these used 19 vCPU-hours."]}}